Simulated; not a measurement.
{"formula": "BaTaF7", "space_group": "Pa-3", "property": "point defect", "of": {"defect": "interstitial Ba"}, "method": {"name": "r²SCAN supercell at one k-point, searched from several starting structures in PBEsol, corrected for its size, and set against HSE06's band edges", "program": "VASP 6.6.1, with our DFT code for the band edges and the permittivity, and pydefect 0.10.1 for the correction"}, "notes": ["Charges from +2 to 0 were calculated, in a supercell of 72 atoms whose images lie 9.9 Å apart. There, at one mean-value k-point, away from Γ, VASP relaxed five defect structures with PBEsol, and then, with r²SCAN, the best at each charge that the defect held. A relaxation stops, often at its first step in the second functional, once it is predicted to gain under 4 meV more in the first or 8 meV in the second, and that gain is counted. One that runs out of steps may have up to 50 meV left. The size correction (after Kumagai and Oba) uses a static permittivity of 10.0.", "The band edges are HSE06's, by our DFT code, 8.1 eV apart. Aligned by the mean electrostatic potential, HSE06's valence-band top lies 1.09 eV below r²SCAN's, and its conduction-band bottom 0.48 eV above r²SCAN's, whose gap is 6.49 eV with the supercell's settings. These values leave out spin–orbit coupling, which narrows the ground state's gap by 0.06 eV. Unless it is said below, a deep level stays put while those edges move, so its depth changes by that edge's shift.", "Only its likeliest places were calculated, so a lower one may have been missed. Only the nearest neighbours are listed, so longer bonds may be left out.", "The remaining notes are on the crystal's structure and ground state.", "The gap of a halide in r²SCAN is typically 25 to 35% too narrow, by our tests."], "caution": "Some of these results are doubtful; see the notes after them.", "values": {"stable_charges": null, "transition_levels": null, "formation_energy_with_fermi_level_at_valence_band_top_eV": null, "formation_energy_with_fermi_level_in_mid_gap_eV": null}, "structure": {"cell": {"a": 9.908}, "sites": [["Ba", "4a", 0, 0, 0], ["Ba", "4b", 0.5, 0.5, 0.5], ["Ta", "8c", 0.2234, 0.2234, 0.2234], ["F", "8c", 0.3358, 0.3358, 0.3358], ["F", "24d", 0.0529, 0.1178, 0.2561], ["F", "24d", 0.1008, 0.1348, 0.7747]], "relaxed_in": "r²SCAN", "starting_structure": "a calculated one from the Materials Project"}, "ground_state": {"method": "r²SCAN", "program": "our DFT code", "energy_above_hull_meV_per_atom": 0, "magnetic_order": "none"}, "notes_on_the_results": {"notes": ["The defect's levels aren't settled, since at a charge of +2 the whole cell rearranged. Started from the same rearrangement, the perfect supercell gains nothing that matters in PBEsol, so the rearrangement is the defect's own, and reaches too far for this cell.", "The study goes on without counting those runs of the defect, so none of the numbers below is settled. That leaves no calculated state at a charge of +2, though one there may be stable. It may lie far lower, so any formation energy below may be far too high, and any charge beyond those that were calculated is a guess. As the Fermi level rises through the gap, the defect's charge goes from +1 to 0. (+1/0) lies 7.50 eV above the valence-band top and 0.56 eV below the conduction-band bottom.", "At a charge of +1, with one unpaired electron and 82% of the atoms' spin on one Ta, it has 11 F at 2.49 to 2.99 Å, and 2 F atoms have moved 2.0 to 2.3 Å away from it. At a charge of 0, it has 10 F at 2.50 to 3.02 Å and 1 Ta at 2.96 Å, and 2 F atoms have moved 1.9 to 2.4 Å away from it.", "Formation energy, not settled: 2.53 eV with the Fermi level in mid-gap (−1.50 eV at the valence-band top and 6.00 eV at the conduction-band bottom), under the conditions of growth that favour the defect most, with a chemical potential, counted from the element at 0 K, of −3.71 eV for Ba, in equilibrium with elemental Ta and solid BaF₂ from the Materials Project. Under the conditions that favour it least, it costs 7.96 eV more. Where the energy is below zero, the defect would form until it had moved the Fermi level.", "At a charge of 0 the defect can capture a hole from the valence-band top, which frees 7.50 eV. Its luminescence isn't settled, since its levels aren't, so these numbers are only for information. The atoms then move, by 3.9 amu^½ Å in mass-weighted distance, and give 1.12 eV to phonons, so the emission peaks at 6.38 eV. Of that relaxation, 0.53 eV is the correction for the cell's size, mostly for the ions' polarisation beyond it. The motion and its forces are only those within the cell. By the forces that set off that motion, the phonons' mean energy is 48 meV, and so the Huang–Rhys factor is 24. That makes the band 0.54 eV wide at half its height in the cold, and 0.64 eV at 300 K. The two states' parabolas cross 9.1 eV up, which is the classical barrier to capture without light. Any error in HSE06's gap passes into these energies.", "At a charge of +2 at least one starting structure didn't settle, or rearranged the whole cell, and is left out. No run was made at a negative charge, since the search stops where PBEsol shows no level of the defect's own for more electrons, so such a state isn't ruled out.", "These further numbers aren't settled. A state at a charge of +2 isn't counted, since the whole cell rearranged. If it is counted, then by r²SCAN's own states, at +2, +1 and 0, (+2/+1) lies 1.93 eV below the conduction-band bottom. The formation energy in mid-gap is then 0.43 eV, under the conditions of growth that favour the defect most.", "The remaining notes are on the crystal's structure and ground state.", "Learned potentials relaxed some other structures of this formula and put them higher, and DFT didn't calculate them, so one may still be lower."], "on_the_method": {"known_error": "This sort of defect wasn't checked systematically, but donors' levels deeper than 0.1 eV were 0.4 eV from measured ones on average, and anion vacancies' 0.6 eV; formation energies were 0.5 eV off for Schottky and Frenkel pairs, nearly all in halides, and a like calculation of neutral oxygen vacancies was 0.8 eV off."}}, "run_times": {"this_property": ["Our DFT code, r²SCAN single point (72 atoms, 3×3×3 k-mesh): 11 s on 16 vCPUs (AMD EPYC).", "Our DFT code, HSE06 single point with band energies (72 atoms, 2×2×2 k-mesh, bands at 2 k-points): 5.7 min on 32 vCPUs (AMD EPYC).", "Our DFT code, r²SCAN single point with band energies (72 atoms, 3×3×3 k-mesh, bands at 4 k-points): 15 s on 16 vCPUs (AMD EPYC).", "Our DFT code, r²SCAN DFPT Γ-point phonons, permittivity and Born charges with their ground state (72 atoms, 3×3×3 k-mesh, further k-points of its own for the field's response): 5.8 min on 16 vCPUs (AMD EPYC).", "pydefect, finite-size charge corrections, 8 runs: 2 to 4 s each on 4 vCPUs (Intel Xeon), summing to 21 s.", "Its runs, timed or not, include those on the perfect crystal, and any on an element, but not those behind its hull of competing phases."]}}